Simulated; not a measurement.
{"formula": "C9H11BBrF4FeO2Sb", "space_group": "P-1", "property": "Mössbauer parameters", "of": {"nucleus": "57Fe"}, "method": {"name": "r²SCAN+rVV10", "program": "dft", "known_error": "In our tests its isomer shifts missed 37 measured ones by 0.07 mm/s on average, and its splittings were typically a quarter off, but far more in FeSi, FeP and FeSe and where d orbitals are nearly degenerate."}, "notes": ["The parameters are for atoms at rest. Velocities are for the γ ray of 14.41 keV. The splitting has the sign of eQVzz, for the excited level's tabulated quadrupole moment Q of +160 mb (Stone, IAEA, INDC(NDS)-0833, 2021).", "The isomer shift is against α-iron, at room temperature, from the density at the nucleus by a straight line that is fitted to the measured shifts of 37 sites.", "Spin–orbit coupling is left out, which can move the gradients at and beside Sb. In our tests it moved some heavy elements' by next to nothing, and Bi's in Bi₂Se₃ by over half.", "The remaining notes are on the crystal's structure and ground state.", "In a crystal of molecules, the gap in r²SCAN+rVV10 was typically 35 to 45% narrower than by G₀W₀ in our tests."], "structure": {"cell": {"a": 8.801, "b": 8.881, "c": 9.153, "alpha": 107.61, "beta": 90.64, "gamma": 94.86}, "sites": [["Fe", "2i", 0.1887, 0.2941, 0.1961], ["Sb", "2i", 0.3098, 0.0797, 0.2624], ["H", "2i", 0.0453, 0.58, 0.2615], ["H", "2i", 0.0737, 0.9188, 0.3464], ["H", "2i", 0.1867, 0.4799, -0.0072], ["H", "2i", 0.1922, 0.0243, 0.5117], ["H", "2i", 0.2477, 0.8442, 0.3802], ["H", "2i", 0.228, 0.5381, 0.4827], ["H", "2i", 0.3884, 0.8263, 0.7124], ["H", "2i", 0.4204, 0.0298, 0.7191], ["H", "2i", 0.4531, 0.378, 0.0484], ["H", "2i", 0.4531, 0.8741, 0.5459], ["H", "2i", 0.48, 0.4184, 0.3513], ["B", "2i", 0.2745, 0.3434, 0.6832], ["C", "2i", 0.0245, 0.2558, 0.2901], ["C", "2i", 0.1255, 0.1695, 0.0142], ["C", "2i", 0.1553, 0.533, 0.2447], ["C", "2i", 0.1904, 0.9509, 0.3926], ["C", "2i", 0.2297, 0.481, 0.104], ["C", "2i", 0.2521, 0.5117, 0.3626], ["C", "2i", 0.3717, 0.4265, 0.1331], ["C", "2i", 0.3849, 0.4472, 0.2929], ["C", "2i", 0.457, 0.9111, 0.6705], ["O", "2i", 0.0828, 0.7629, 0.6454], ["O", "2i", 0.0833, 0.092, 0.8939], ["Br", "2i", 0.3099, 0.8423, 0.0227], ["F", "2i", 0.1262, 0.2693, 0.6543], ["F", "2i", 0.2692, 0.508, 0.7325], ["F", "2i", 0.354, 0.3001, 0.5438], ["F", "2i", 0.3512, 0.2938, 0.7915]], "relaxed_in": "r²SCAN+rVV10", "starting_structure": "a measured one from the Crystallography Open Database"}, "values": {"sites": {"Fe": {"isomer_shift_mm_per_s": -0.04, "quadrupole_splitting_mm_per_s": 1.56, "Vzz_1e21_V_per_m2": 9.26, "asymmetry": 0.28, "Vzz_axis": "at 61° to its shortest bond (to C)"}}}, "ground_state": {"method": "r²SCAN+rVV10", "program": "dft", "energy_above_hull_meV_per_atom": 154, "magnetic_order": "none"}, "notes_on_the_results": {"notes": ["By Löwdin's projections, Fe's d orbitals hold 6.90 electrons, and dxy + dx²−y² − (dxz + dyz)/2 − dz² is +0.30, with z along the axis of Vzz. These counts move charge from anions to cations, so they compare only between sites with like neighbours, and to about 0.03 electron. A positive imbalance makes Vzz more positive, but uneven p orbitals, which aren't counted, often outweigh it."]}, "run_times": {"this_property": ["r²SCAN+rVV10 single point with electric field gradients (60 atoms, 72 k-points): 67 s on 16 vCPUs (Intel Xeon).", "r²SCAN+rVV10 single point (60 atoms, 72 k-points): 63 s on 16 vCPUs (Intel Xeon).", "Together these used 35 vCPU-minutes."]}}